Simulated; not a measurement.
{"formula": "Mn2Cm3Sb3O14", "space_group": "R-3m", "property": "band gap", "method": {"name": "HSE06, without phonons or spin–orbit coupling, but for the values that name the coupling", "program": "dft", "known_error": "We have no test on such magnets, and in our tests on four magnetic dioxides of actinides HSE06 missed the measured gap by 0.3 eV on average."}, "notes": ["The least direct gap is taken within one spin.", "That is with the moments along c, and is only an estimate, since a magnet's band edges may be other states in the two methods.", "Coordinates of k are in the reciprocal axes of the conventional cell.", "The remaining notes are on the crystal's structure and ground state.", "Nearly all the compounds of Cm from which the hull is built are copies of like elements' compounds, so a missing competing phase is likelier than usual.", "r²SCAN+U can choose the wrong magnetic order, or give one to a crystal that really has none."], "caution": "The crystal's structure or ground state is in some doubt; see the notes after the results.", "values": {"band_gap_eV": 2.24, "gap_type": "indirect, but nearly direct", "valence_top_at": "zone-boundary point k = (0.5, 0, 0.5)", "conduction_bottom_at": "Γ", "least_direct_gap_eV": 2.27, "least_direct_gap_at": "Γ", "band_gap_with_spin_orbit_eV": 2.21, "sizes_of_the_largest_moments_within_atomic_spheres_μB": {"Cm": 6.44, "Mn": 4.27}}, "structure": {"cell": {"a": 7.487, "c": 17.613}, "sites": [["Mn", "3a", 0, 0, 0], ["Mn", "3b", 0, 0, 0.5], ["Cm", "9d", 0.5, 0, 0.5], ["Sb", "9e", 0.5, 0, 0], ["O", "6c", 0, 0, 0.115], ["O", "18h", 0.1325, 0.8675, 0.6859], ["O", "18h", 0.149, 0.851, 0.4429]], "relaxed_in": "r²SCAN+U (U = 1.7 eV on Mn)", "starting_structure": "a guess, made by putting other elements into another crystal's structure, with its cell estimated from like compounds, by learned potentials and a fit to DFT's volumes"}, "ground_state": {"method": "r²SCAN+U", "program": "dft", "energy_above_hull_meV_per_atom": 0, "band_gap_eV": 1.34, "band_gap_with_spin_orbit_eV": 1.31, "magnetic_order": "ferrimagnetic", "kind_of_order_is_decided_in_this_method": false}, "notes_on_the_results": {"notes": ["Both edges belong to the majority spin.", "The gap with spin–orbit coupling is HSE06's, less the 0.03 eV that the coupling takes from the gap in r²SCAN+U on this structure.", "The remaining notes are on the crystal's structure and ground state.", "The magnetic order is undecided, since the lowest states are too close to rank with confidence."]}, "run_times": {"this_property": ["HSE06 single point with band energies (22 atoms, 3×3×3 k-mesh, bands at 5 k-points, spin-polarised): 5.7 min on 16 vCPUs (Intel Xeon)."]}}